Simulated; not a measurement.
{"material": "YTe on 3C-SiC(110)", "family": "contacts to silicon carbide", "design": {"semiconductor": "3C-SiC", "face": "(110)", "contact": "YTe"}, "name": "YTe on 3C-SiC(110)", "semiconductor": "3C-SiC", "semiconductor_face": "(110)", "contact": "YTe", "contact_structure": "relaxed from COD 9008769", "contact_space_group": "Fm-3m", "spin": "none, so any magnetic order is left out", "terminating_element": null, "segregated_element": null, "method": "Periodic cells of alternating semiconductor and contact, each with two interfaces and its own orientation of the contact, which takes the strain. The learned potential PET-MAD chose each cell's endings and arrangement. Our DFT code then relaxed all but the semiconductor's middle in r²SCAN (PAW, 480 eV). A barrier joins r²SCAN's Fermi level to the bulk's HSE06 band edges through the electrostatic potential in that middle, with spin–orbit coupling in the valence edge. It and the interface energy are means of the cell's two interfaces. The interface energy is against the bulk semiconductor and the strained contact, whose strain energy is the learned potential's, at the chemical potentials given, which are in the middle of any range that is left free, and against the pure element for any added atoms. That with no reservoir has each cell at the potentials that favour it least, of those that the two crystals allow. A relaxation has settled once its forces are under 0.12 eV/Å and the next step promises under 0.03 eV, or once they are under 0.35 eV/Å and two steps have gained under 0.03 eV.", "check_against_measurements": {"summary": "This method failed its comparison with measurements on such contacts. Against 8 published barriers of cleanly laid or reacted contacts on bare 6H-SiC, it was 0.39 eV off (root mean square), and 0.18 eV too high on average. Seven more, on oxygen-covered 3C-SiC, were 0.71 eV too low. Over all 15, the difference between two contacts was 0.51 eV off, which is worse than the 0.41 eV of predicting none, and had the right sign in only 12 of 23 pairs that differ by 0.2 eV or more. Most compounds, and interface energies, are unchecked. The calculated gaps are 0.11 to 0.14 eV under the measured ones in Hara's thesis (Kyoto University). So these values are this method's, and aren't known to be a real contact's.", "properties": {}}, "notes": ["every interface is clean and at 0 K; the search lets the outer 3 to 4 Å of each crystal mix, which for a reactive metal can take up most or all of the contact, as that may be only 11 Å thick", "the search is short and can miss the lowest arrangement, and the barriers have no image lowering or band bending", "the k-mesh is shifted to leave out the zone's centre, so states at a band's very edge aren't sampled; a negative barrier means that the Fermi level lies in the band, and its size is rough", "VASP supplied the band edges' small steps from the k-mesh to the true extrema, and the spin–orbit shift"], "electron_barrier_eV": 0.92, "hole_barrier_eV": 1.31, "hse06_band_gap_eV": 2.22, "interface_energy_J_per_m2": 1.7, "interface_energy_with_no_reservoir_J_per_m2": 1.8, "values_are": "means over the cells", "cells_without_a_result": 0, "barrier_standard_error_eV": 0.19, "barrier_standard_error_is": "from the 0.27 eV by which such a contact's cells usually scatter", "chemical_potentials_against_the_elements_eV": {"Si": -0.36, "C": -0.36, "Y": -1.54, "Te": -1.54}, "cells": [{"contact_face": "(110)", "contact_strains_percent": [-0.1, -0.1], "area_angstrom2": 53.6, "formula": "C48Si48Te14Y14", "electron_barrier_eV": 0.99, "hole_barrier_eV": 1.23, "interface_energy_J_per_m2": 1.74, "k_mesh": [4, 4, 1], "largest_force_eV_per_angstrom": 0.048, "relaxation_settled": true, "thickest_mixed_layer_angstrom": 0.0, "contact_atoms": 28, "contact_atoms_over_3.6_angstrom_from_the_semiconductors": 20, "structure_from_the_learned_potential": {"lattice_angstrom": [[6.157, 4.354, 0.0], [-6.157, 4.354, 0.0], [1.535, 2.16, 35.004]], "species": ["Te", "Te", "Y", "Y", "Te", "Te", "Y", "Y", "C", "C", "C", "C", "Si", "Si", "Si", "Si", "C", "C", "Si", "Si", "Si", "Si", "C", "C", "Si", "C", "Si", "C", "Si", "C", "Si", "C", "Si", "C", "Si", "C", "Si", "C", "Si", "C", "Si", "C", "Si", "C", "Si", "C", "Si", "C", "Si", "C", "Si", "C", "Si", "C", "Si", "C", "Si", "C", "Si", "C", "Si", "C", "Si", "C", "Si", "C", "Si", "C", "Si", "C", "Si", "C", "Si", "C", "Si", "C", "Si", "C", "Si", "C", "Si", "C", "Si", "C", "Si", "C", "Si", "C", "C", "C", "Si", "Si", "Si", "Si", "C", "C", "Si", "Si", "Si", "Si", "C", "C", "C", "C", "Y", "Y", "Te", "Te", "Y", "Y", "Te", "Te", "Y", "Y", "Te", "Te", "Y", "Y", "Te", "Te", "Y", "Y", "Te", "Te"], "cartesian_positions_angstrom": [[-1.528, 3.291, -13.188], [4.629, 3.291, -13.188], [1.546, 3.337, -13.114], [-4.611, 3.337, -13.114], [1.546, 5.52, -10.914], [1.546, 1.166, -10.914], [4.616, 4.201, -10.183], [-1.541, 4.201, -10.183], [-0.048, 7.628, -8.474], [-0.048, 3.274, -8.474], [-3.032, 3.275, -8.473], [3.126, 3.275, -8.473], [1.539, 6.704, -8.436], [1.539, 2.351, -8.436], [-1.54, 6.513, -8.358], [-1.541, 2.159, -8.358], [1.539, 5.449, -6.993], [1.538, 1.095, -6.993], [-6.155, 4.343, -6.955], [0.003, 4.343, -6.955], [-3.082, 4.344, -6.955], [3.075, 4.344, -6.954], [-1.54, 5.398, -6.874], [4.617, 5.398, -6.874], [1.539, 6.529, -5.395], [0.008, 3.268, -5.394], [-1.539, 6.539, -5.374], [-3.088, 3.269, -5.394], [-1.54, 2.186, -5.374], [3.07, 3.268, -5.394], [1.539, 2.175, -5.395], [0.009, 7.622, -5.394], [-3.079, 4.354, -3.848], [1.539, 5.442, -3.848], [0.0, 0.0, -3.848], [-1.539, 5.442, -3.848], [0.0, 4.354, -3.848], [-1.539, 1.088, -3.848], [3.079, 4.354, -3.848], [1.539, 1.088, -3.848], [-1.539, 6.531, -2.309], [-3.079, 3.265, -2.309], [1.539, 2.177, -2.309], [0.0, 7.619, -2.309], [1.539, 6.531, -2.309], [0.0, 3.265, -2.309], [-1.539, 2.177, -2.309], [3.079, 3.265, -2.309], [-6.157, 4.354, -0.77], [-1.539, 5.442, -0.77], [3.079, 4.354, -0.77], [1.539, 1.088, -0.77], [-3.079, 4.354, -0.77], [1.539, 5.442, -0.77], [0.0, 4.354, -0.77], [-1.539, 1.088, -0.77], [1.539, 2.177, 0.77], [0.0, 7.619, 0.77], [-1.539, 2.177, 0.77], [3.079, 3.265, 0.77], [-1.539, 6.531, 0.77], [-3.079, 3.265, 0.77], [1.539, 6.531, 0.77], [0.0, 3.265, 0.77], [3.079, 4.354, 2.309], [1.539, 1.088, 2.309], [0.0, 4.354, 2.309], [-1.539, 1.088, 2.309], [-6.157, 4.354, 2.309], [-1.539, 5.442, 2.309], [-3.079, 4.354, 2.309], [1.539, 5.442, 2.309], [-1.539, 2.177, 3.848], [3.079, 3.265, 3.848], [1.539, 6.531, 3.848], [0.0, 3.265, 3.848], [1.539, 2.177, 3.848], [0.0, 7.619, 3.848], [-1.539, 6.531, 3.848], [-3.079, 3.265, 3.848], [0.0, 4.362, 5.375], [-1.549, 1.09, 5.393], [-3.079, 4.352, 5.395], [1.547, 5.445, 5.393], [3.077, 4.351, 5.396], [-4.61, 5.445, 5.393], [-0.0, 0.008, 5.375], [-1.548, 5.444, 5.393], [-0.001, 3.218, 6.872], [-0.0, 7.571, 6.872], [-1.543, 6.518, 6.956], [-1.543, 2.164, 6.956], [1.542, 6.518, 6.957], [1.542, 2.164, 6.956], [3.078, 3.27, 6.993], [-3.078, 3.271, 6.991], [-0.001, 4.332, 8.357], [-6.157, 4.332, 8.357], [-3.079, 4.522, 8.434], [3.078, 4.523, 8.434], [-1.493, 5.446, 8.472], [-1.492, 1.092, 8.472], [1.492, 5.446, 8.474], [1.493, 1.093, 8.474], [-0.001, 6.376, 10.179], [-0.0, 2.022, 10.179], [-3.083, 3.329, 10.92], [3.074, 3.329, 10.92], [-3.081, 5.504, 13.112], [3.076, 5.504, 13.112], [0.002, 5.446, 13.183], [0.002, 1.092, 13.183], [0.017, 3.29, 15.38], [0.017, 7.644, 15.38], [3.095, 3.327, 15.292], [-3.062, 3.327, 15.292], [-3.065, 5.499, 17.5], [3.092, 5.499, 17.5], [0.016, 5.471, 17.502], [0.016, 1.118, 17.502], [0.021, 3.292, 19.62], [0.021, 7.646, 19.62], [3.099, 3.324, 19.712], [-3.058, 3.324, 19.712]]}, "structure_relaxed_in_r2scan": {"lattice_angstrom": [[6.157, 4.354, 0.0], [-6.157, 4.354, 0.0], [1.546, 2.177, 35.09]], "species": ["Te", "Te", "Y", "Y", "Te", "Te", "Y", "Y", "C", "C", "C", "C", "Si", "Si", "Si", "Si", "C", "C", "Si", "Si", "Si", "Si", "C", "C", "Si", "C", "Si", "C", "Si", "C", "Si", "C", "Si", "C", "Si", "C", "Si", "C", "Si", "C", "Si", "C", "Si", "C", "Si", "C", "Si", "C", "Si", "C", "Si", "C", "Si", "C", "Si", "C", "Si", "C", "Si", "C", "Si", "C", "Si", "C", "Si", "C", "Si", "C", "Si", "C", "Si", "C", "Si", "C", "Si", "C", "Si", "C", "Si", "C", "Si", "C", "Si", "C", "Si", "C", "Si", "C", "C", "C", "Si", "Si", "Si", "Si", "C", "C", "Si", "Si", "Si", "Si", "C", "C", "C", "C", "Y", "Y", "Te", "Te", "Y", "Y", "Te", "Te", "Y", "Y", "Te", "Te", "Y", "Y", "Te", "Te", "Y", "Y", "Te", "Te"], "cartesian_positions_angstrom": [[-1.538, 3.274, -13.249], [4.619, 3.274, -13.249], [1.539, 3.311, -13.115], [-4.618, 3.311, -13.115], [1.544, 5.489, -10.997], [1.544, 1.135, -10.997], [4.619, 4.172, -10.196], [-1.538, 4.172, -10.196], [-0.045, 7.629, -8.478], [-0.044, 3.276, -8.479], [-3.032, 3.276, -8.478], [3.125, 3.276, -8.478], [1.54, 6.733, -8.398], [1.54, 2.379, -8.397], [-1.539, 6.481, -8.384], [-1.538, 2.127, -8.384], [1.54, 5.456, -6.988], [1.54, 1.102, -6.988], [-6.158, 4.348, -6.953], [-0.0, 4.348, -6.953], [-3.077, 4.349, -6.953], [3.08, 4.349, -6.953], [-1.538, 5.404, -6.869], [4.618, 5.404, -6.869], [1.54, 6.535, -5.394], [0.007, 3.27, -5.388], [-1.539, 6.539, -5.374], [-3.085, 3.27, -5.388], [-1.539, 2.186, -5.374], [3.072, 3.27, -5.388], [1.54, 2.182, -5.394], [0.007, 7.624, -5.388], [-3.079, 4.354, -3.848], [1.539, 5.442, -3.848], [0.0, 0.0, -3.848], [-1.539, 5.442, -3.848], [0.0, 4.354, -3.848], [-1.539, 1.088, -3.848], [3.079, 4.354, -3.848], [1.539, 1.088, -3.848], [-1.539, 6.531, -2.309], [-3.079, 3.265, -2.309], [1.539, 2.177, -2.309], [0.0, 7.619, -2.309], [1.539, 6.531, -2.309], [0.0, 3.265, -2.309], [-1.539, 2.177, -2.309], [3.079, 3.265, -2.309], [-6.157, 4.354, -0.77], [-1.539, 5.442, -0.77], [3.079, 4.354, -0.77], [1.539, 1.088, -0.77], [-3.079, 4.354, -0.77], [1.539, 5.442, -0.77], [0.0, 4.354, -0.77], [-1.539, 1.088, -0.77], [1.539, 2.177, 0.77], [0.0, 7.619, 0.77], [-1.539, 2.177, 0.77], [3.079, 3.265, 0.77], [-1.539, 6.531, 0.77], [-3.079, 3.265, 0.77], [1.539, 6.531, 0.77], [0.0, 3.265, 0.77], [3.079, 4.354, 2.309], [1.539, 1.088, 2.309], [0.0, 4.354, 2.309], [-1.539, 1.088, 2.309], [-6.157, 4.354, 2.309], [-1.539, 5.442, 2.309], [-3.079, 4.354, 2.309], [1.539, 5.442, 2.309], [-1.539, 2.177, 3.848], [3.079, 3.265, 3.848], [1.539, 6.531, 3.848], [0.0, 3.265, 3.848], [1.539, 2.177, 3.848], [0.0, 7.619, 3.848], [-1.539, 6.531, 3.848], [-3.079, 3.265, 3.848], [-0.0, 4.363, 5.373], [-1.546, 1.093, 5.388], [-3.079, 4.357, 5.394], [1.546, 5.446, 5.387], [3.079, 4.358, 5.394], [-4.611, 5.446, 5.387], [-0.0, 0.009, 5.373], [-1.546, 5.446, 5.388], [0.0, 3.227, 6.867], [0.0, 7.58, 6.867], [-1.538, 6.526, 6.952], [-1.538, 2.172, 6.952], [1.538, 6.525, 6.951], [1.538, 2.171, 6.952], [3.078, 3.278, 6.987], [-3.079, 3.278, 6.988], [0.0, 4.305, 8.381], [-6.157, 4.305, 8.381], [-3.078, 4.555, 8.397], [3.079, 4.555, 8.397], [-1.493, 5.452, 8.476], [-1.494, 1.099, 8.476], [1.494, 5.452, 8.476], [1.494, 1.098, 8.476], [0.001, 6.351, 10.192], [0.0, 1.997, 10.192], [-3.074, 3.311, 10.989], [3.083, 3.311, 10.989], [-3.078, 5.487, 13.107], [3.079, 5.487, 13.107], [0.003, 5.449, 13.237], [0.003, 1.095, 13.237], [0.024, 3.284, 15.449], [0.024, 7.638, 15.449], [3.097, 3.316, 15.329], [-3.06, 3.316, 15.329], [-3.1, 5.491, 17.537], [3.057, 5.491, 17.537], [-0.015, 5.465, 17.537], [-0.015, 1.111, 17.537], [0.026, 3.285, 19.626], [0.026, 7.639, 19.626], [3.099, 3.317, 19.747], [-3.058, 3.317, 19.747]]}}, {"contact_face": "(100)", "contact_strains_percent": [-0.1, -5.8], "area_angstrom2": 53.6, "formula": "C52Si56Te15Y15", "electron_barrier_eV": 0.84, "hole_barrier_eV": 1.38, "interface_energy_J_per_m2": 1.66, "k_mesh": [6, 4, 1], "largest_force_eV_per_angstrom": 0.116, "relaxation_settled": true, "thickest_mixed_layer_angstrom": 0.0, "contact_atoms": 30, "contact_atoms_over_3.6_angstrom_from_the_semiconductors": 22, "structure_from_the_learned_potential": {"lattice_angstrom": [[-6.157, 0.0, 0.0], [-3.079, -8.707, 0.0], [-1.531, -0.736, 38.828]], "species": ["Te", "Te", "Te", "Y", "Y", "Y", "C", "C", "Si", "Si", "Si", "Si", "Si", "Si", "C", "C", "C", "C", "Si", "Si", "Si", "C", "Si", "C", "Si", "C", "Si", "C", "Si", "C", "Si", "C", "Si", "C", "Si", "C", "Si", "C", "Si", "C", "Si", "C", "Si", "C", "Si", "C", "Si", "C", "Si", "C", "Si", "C", "Si", "C", "Si", "C", "Si", "C", "Si", "C", "Si", "C", "Si", "C", "Si", "C", "Si", "C", "Si", "C", "Si", "C", "Si", "C", "Si", "C", "Si", "C", "Si", "C", "Si", "C", "Si", "C", "Si", "Si", "C", "C", "Si", "C", "C", "Si", "C", "Si", "C", "Si", "Si", "C", "Si", "C", "Si", "Si", "C", "C", "C", "C", "Si", "Si", "Si", "Si", "Si", "Si", "C", "C", "Y", "Y", "Y", "Te", "Te", "Te", "Y", "Y", "Y", "Te", "Te", "Te", "Y", "Y", "Y", "Te", "Te", "Te", "Y", "Y", "Y", "Te", "Te", "Te"], "cartesian_positions_angstrom": [[-3.083, -6.402, -11.94], [-6.167, -3.32, -11.627], [-3.086, -0.632, -11.587], [-6.164, -6.337, -10.829], [-3.094, -3.676, -10.427], [-6.171, -0.378, -10.185], [-6.159, -5.53, -8.556], [-3.081, -5.393, -8.507], [-7.756, -6.523, -8.442], [-4.563, -6.524, -8.441], [-4.331, -1.939, -8.333], [-1.843, -1.937, -8.339], [-6.16, -4.344, -7.077], [-3.08, -4.345, -6.98], [-4.614, -3.229, -6.957], [-1.549, -3.225, -6.96], [-7.697, -7.649, -6.918], [-4.614, -7.651, -6.917], [-3.078, -0.052, -6.882], [-3.075, -8.732, -6.917], [-7.692, -6.515, -5.394], [-6.158, -1.112, -5.392], [-4.622, -6.515, -5.394], [-3.079, -1.116, -5.35], [-4.622, -2.196, -5.382], [-6.158, -5.409, -5.44], [-1.537, -2.195, -5.383], [-3.079, -5.429, -5.406], [-6.157, -4.354, -3.848], [-7.696, -7.619, -3.848], [-3.079, -4.354, -3.848], [-4.618, -7.619, -3.848], [-3.079, 0.0, -3.848], [-4.618, -3.265, -3.848], [0.0, 0.0, -3.848], [-1.539, -3.265, -3.848], [-4.618, -2.177, -2.309], [-6.157, -5.442, -2.309], [-1.539, -2.177, -2.309], [-3.079, -5.442, -2.309], [-4.618, -6.531, -2.309], [-3.079, -1.088, -2.309], [-7.696, -6.531, -2.309], [-6.157, -1.088, -2.309], [-3.079, 0.0, -0.77], [-4.618, -3.265, -0.77], [0.0, 0.0, -0.77], [-1.539, -3.265, -0.77], [-3.079, -4.354, -0.77], [-4.618, -7.619, -0.77], [-6.157, -4.354, -0.77], [-7.696, -7.619, -0.77], [-4.618, -6.531, 0.77], [-3.079, -1.088, 0.77], [-7.696, -6.531, 0.77], [-6.157, -1.088, 0.77], [-1.539, -2.177, 0.77], [-3.079, -5.442, 0.77], [-4.618, -2.177, 0.77], [-6.157, -5.442, 0.77], [-3.079, -4.354, 2.309], [-4.618, -7.619, 2.309], [-6.157, -4.354, 2.309], [-7.696, -7.619, 2.309], [0.0, 0.0, 2.309], [-1.539, -3.265, 2.309], [-3.079, 0.0, 2.309], [-4.618, -3.265, 2.309], [-1.539, -2.177, 3.848], [-3.079, -5.442, 3.848], [-4.618, -2.177, 3.848], [-6.157, -5.442, 3.848], [-7.696, -6.531, 3.848], [-6.157, -1.088, 3.848], [-4.618, -6.531, 3.848], [-3.079, -1.088, 3.848], [0.001, -0.002, 5.389], [-1.539, -3.266, 5.388], [-3.08, -0.002, 5.389], [-4.618, -3.265, 5.396], [-6.157, -4.351, 5.39], [-7.696, -7.616, 5.395], [-3.078, -4.351, 5.39], [-4.618, -7.62, 5.382], [-4.618, -6.523, 6.914], [-7.696, -6.518, 6.935], [-6.156, -1.102, 6.921], [-3.08, -1.102, 6.922], [-1.539, -2.187, 6.936], [-6.155, -5.434, 6.935], [-3.08, -5.433, 6.934], [-4.618, -2.187, 6.953], [-4.618, -7.645, 8.421], [-6.156, -0.022, 8.455], [-7.696, -7.646, 8.468], [-3.079, -0.022, 8.457], [-3.084, -4.34, 8.485], [-1.54, -3.257, 8.492], [-6.153, -4.34, 8.486], [-4.618, -3.237, 8.535], [-4.62, -6.592, 9.962], [-7.702, -6.563, 9.996], [-3.078, -5.478, 10.002], [-6.162, -5.481, 10.004], [-6.162, -1.053, 10.033], [-3.07, -1.052, 10.035], [-1.538, -2.168, 10.063], [-4.616, -2.166, 10.164], [-3.363, -8.475, 11.412], [-5.856, -8.478, 11.416], [-3.018, -4.35, 11.527], [-6.212, -4.348, 11.526], [-1.538, -3.218, 11.59], [-4.616, -3.353, 11.642], [-7.694, -6.937, 13.283], [-1.535, -1.504, 13.514], [-4.618, -4.165, 13.915], [-4.61, -7.175, 14.627], [-4.613, -1.161, 14.76], [-1.538, -4.238, 15.003], [-4.622, -1.265, 17.914], [-4.613, -7.089, 17.707], [-1.543, -4.18, 18.066], [-7.693, -7.073, 17.763], [-4.62, -4.172, 17.788], [-1.542, -1.288, 17.77], [-1.534, -1.279, 20.916], [-7.701, -7.077, 20.902], [-4.61, -4.178, 20.94], [-4.62, -7.081, 20.788], [-1.53, -4.178, 21.078], [-4.612, -1.272, 21.008], [-4.617, -1.282, 24.136], [-4.61, -7.078, 23.818], [-1.542, -4.161, 24.125], [-7.687, -7.075, 24.078], [-4.618, -4.186, 24.118], [-1.536, -1.259, 24.083]]}, "structure_relaxed_in_r2scan": {"lattice_angstrom": [[-6.157, 0.0, 0.0], [-3.079, -8.707, 0.0], [-1.536, -0.679, 38.799]], "species": ["Te", "Te", "Te", "Y", "Y", "Y", "C", "C", "Si", "Si", "Si", "Si", "Si", "Si", "C", "C", "C", "C", "Si", "Si", "Si", "C", "Si", "C", "Si", "C", "Si", "C", "Si", "C", "Si", "C", "Si", "C", "Si", "C", "Si", "C", "Si", "C", "Si", "C", "Si", "C", "Si", "C", "Si", "C", "Si", "C", "Si", "C", "Si", "C", "Si", "C", "Si", "C", "Si", "C", "Si", "C", "Si", "C", "Si", "C", "Si", "C", "Si", "C", "Si", "C", "Si", "C", "Si", "C", "Si", "C", "Si", "C", "Si", "C", "Si", "C", "Si", "Si", "C", "C", "Si", "C", "C", "Si", "C", "Si", "C", "Si", "Si", "C", "Si", "C", "Si", "Si", "C", "C", "C", "C", "Si", "Si", "Si", "Si", "Si", "Si", "C", "C", "Y", "Y", "Y", "Te", "Te", "Te", "Y", "Y", "Y", "Te", "Te", "Te", "Y", "Y", "Y", "Te", "Te", "Te", "Y", "Y", "Y", "Te", "Te", "Te"], "cartesian_positions_angstrom": [[-3.085, -6.491, -11.838], [-6.166, -3.389, -11.682], [-3.081, -0.665, -11.563], [-6.164, -6.374, -10.827], [-3.084, -3.708, -10.384], [-6.166, -0.548, -10.134], [-6.159, -5.478, -8.551], [-3.08, -5.371, -8.494], [-7.733, -6.448, -8.411], [-4.584, -6.447, -8.411], [-4.35, -1.983, -8.343], [-1.827, -1.98, -8.341], [-6.16, -4.326, -7.042], [-3.08, -4.337, -6.942], [-4.61, -3.233, -6.929], [-1.553, -3.231, -6.929], [-7.698, -7.638, -6.939], [-4.61, -7.639, -6.941], [-3.076, -0.052, -6.928], [-3.074, -8.758, -6.956], [-7.691, -6.517, -5.394], [-6.157, -1.1, -5.39], [-4.622, -6.517, -5.395], [-3.079, -1.097, -5.365], [-4.622, -2.184, -5.373], [-6.157, -5.415, -5.432], [-1.536, -2.184, -5.373], [-3.078, -5.439, -5.395], [-6.157, -4.354, -3.848], [-7.696, -7.619, -3.848], [-3.079, -4.354, -3.848], [-4.618, -7.619, -3.848], [-3.079, 0.0, -3.848], [-4.618, -3.265, -3.848], [0.0, 0.0, -3.848], [-1.539, -3.265, -3.848], [-4.618, -2.177, -2.309], [-6.157, -5.442, -2.309], [-1.539, -2.177, -2.309], [-3.079, -5.442, -2.309], [-4.618, -6.531, -2.309], [-3.079, -1.088, -2.309], [-7.696, -6.531, -2.309], [-6.157, -1.088, -2.309], [-3.079, 0.0, -0.77], [-4.618, -3.265, -0.77], [0.0, 0.0, -0.77], [-1.539, -3.265, -0.77], [-3.079, -4.354, -0.77], [-4.618, -7.619, -0.77], [-6.157, -4.354, -0.77], [-7.696, -7.619, -0.77], [-4.618, -6.531, 0.77], [-3.079, -1.088, 0.77], [-7.696, -6.531, 0.77], [-6.157, -1.088, 0.77], [-1.539, -2.177, 0.77], [-3.079, -5.442, 0.77], [-4.618, -2.177, 0.77], [-6.157, -5.442, 0.77], [-3.079, -4.354, 2.309], [-4.618, -7.619, 2.309], [-6.157, -4.354, 2.309], [-7.696, -7.619, 2.309], [0.0, 0.0, 2.309], [-1.539, -3.265, 2.309], [-3.079, 0.0, 2.309], [-4.618, -3.265, 2.309], [-1.539, -2.177, 3.848], [-3.079, -5.442, 3.848], [-4.618, -2.177, 3.848], [-6.157, -5.442, 3.848], [-7.696, -6.531, 3.848], [-6.157, -1.088, 3.848], [-4.618, -6.531, 3.848], [-3.079, -1.088, 3.848], [0.0, -0.0, 5.387], [-1.54, -3.266, 5.387], [-3.079, 0.0, 5.387], [-4.618, -3.266, 5.396], [-6.158, -4.353, 5.391], [-7.697, -7.614, 5.397], [-3.079, -4.353, 5.391], [-4.618, -7.616, 5.387], [-4.618, -6.523, 6.924], [-7.696, -6.52, 6.944], [-6.158, -1.094, 6.92], [-3.079, -1.094, 6.92], [-1.54, -2.182, 6.927], [-6.155, -5.432, 6.94], [-3.081, -5.432, 6.94], [-4.618, -2.181, 6.945], [-4.618, -7.625, 8.442], [-6.154, -0.006, 8.447], [-7.697, -7.628, 8.478], [-3.082, -0.006, 8.448], [-3.084, -4.338, 8.484], [-1.539, -3.261, 8.479], [-6.153, -4.339, 8.485], [-4.618, -3.238, 8.524], [-4.621, -6.585, 10.01], [-7.701, -6.585, 10.054], [-3.078, -5.458, 10.031], [-6.164, -5.46, 10.032], [-6.166, -1.054, 10.005], [-3.065, -1.052, 10.007], [-1.538, -2.155, 10.019], [-4.616, -2.143, 10.122], [-3.344, -8.519, 11.423], [-5.868, -8.518, 11.425], [-3.047, -4.248, 11.482], [-6.191, -4.254, 11.487], [-1.54, -3.187, 11.574], [-4.62, -3.29, 11.637], [-7.686, -7.131, 13.236], [-1.519, -1.52, 13.472], [-4.613, -4.178, 13.915], [-4.6, -7.179, 14.621], [-4.604, -1.206, 14.806], [-1.538, -4.327, 14.887], [-4.627, -1.303, 17.877], [-4.51, -7.101, 17.69], [-1.606, -4.205, 17.927], [-7.628, -7.108, 17.851], [-4.662, -4.199, 17.758], [-1.542, -1.301, 17.791], [-1.503, -1.292, 20.926], [-7.911, -7.088, 20.97], [-4.438, -4.189, 20.91], [-4.782, -7.089, 20.82], [-1.402, -4.197, 20.994], [-4.589, -1.283, 21.012], [-4.618, -1.284, 24.181], [-4.555, -7.091, 23.917], [-1.606, -4.187, 24.07], [-7.653, -7.09, 24.095], [-4.658, -4.189, 24.04], [-1.537, -1.283, 24.054]]}}], "notes_on_the_results": {"notes": ["the search could add or remove atoms at the chemical potentials given, as if from a reservoir, and the interface energy includes what that gained; had the two crystals been their only source, with pure elements left over, the same cells would give 1.80 J/m², or less if those elements reacted in turn"]}, "run_times": ["structure search with the learned potential PET-MAD, 2 runs (124 to 138 atoms): 584 to 770 s each on 16 vCPUs (AMD EPYC).", "r²SCAN relaxation in our DFT code, 2 runs (124 to 138 atoms): 98 to 243 s each on 16 vCPUs (Intel Xeon).", "r²SCAN single point in our DFT code (124 atoms): 274 s on 16 vCPUs (Intel Xeon).", "r²SCAN single point in our DFT code (138 atoms): 629 s on 16 vCPUs (Intel Xeon)."]}